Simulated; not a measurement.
{"formula": "La4Re6O19", "space_group": "I23", "property": "altermagnetism and spin splitting", "method": {"name": "r²SCAN", "program": "dft", "known_error": "Its classing of a given order agreed with a second analysis for all 137 antiferromagnets in our tests, so it is as sure as the calculated order and structure."}, "notes": ["These values belong to the calculated collinear order, which may well not be the real one, and another order would have others.", "The values leave out spin–orbit coupling.", "The remaining notes are on the crystal's structure and ground state.", "Without a U, r²SCAN can turn an insulating oxide or halide with moments into a metal.", "The magnetic orders were compared without spin–orbit coupling, which is strong on Re, and can change which is lowest.", "r²SCAN can give a metal moments that are too large, or that the real one lacks, and can choose the wrong order."], "values": {"is_altermagnet": false, "largest_spin_moment_within_a_sphere_μB": 0.37, "best_other_order_less_best_altermagnet_meV_per_magnetic_atom": -1.0}, "structure": {"cell": {"a": 9.054}, "sites": [["La", "8c", 0.1586, 0.1586, 0.1586], ["Re", "12e", 0.3676, 0.5, 0], ["O", "2a", 0, 0, 0], ["O", "12d", 0.3225, 0, 0], ["O", "24f", 0.0198, 0.3436, 0.7161]], "relaxed_in": "r²SCAN", "starting_structure": "a calculated one from the Materials Project"}, "ground_state": {"method": "r²SCAN", "program": "dft", "energy_above_hull_meV_per_atom": 0, "magnetic_order": "antiferromagnetic"}, "notes_on_the_results": {"notes": ["In the calculated order, spins are opposed in all of the Re–Re pairs at 2.40 Å. The real crystal's pattern can be another.", "It isn't an altermagnet, since no symmetry takes one spin's atoms to the other's, though its moments cancel. Of the orders that were searched, the best altermagnet lies within 4 meV per Re of it, which is too close to rank. That compares the best order of each sort on the structure and k-points of the search's rougher runs, and so leaves out what each gains by relaxing."]}}